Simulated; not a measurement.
{"formula": "Sc5Ni4Ga", "space_group": "P4/mmm", "property": "relaxed structure and formation energy", "method": {"name": "r²SCAN", "program": "dft", "known_error": "On alloys and other crystals with few anions or none in our tests, it missed measured formation enthalpies by 0.05 eV per atom and volumes by 1.5% on average. Its competing phases and elements may have used any of our builds. Put on one zero, their energies agreed within 0.13 meV per atom in nine of ten, but about one magnetic run in fifty ended in another state."}, "notes": ["A learned potential took the relaxation's first steps, and DFT finished it. No distortion of lower symmetry was looked for, except any that an order of spins or orbitals brings, so the crystal may be unstable against one.", "The hull is built from a list of measured and predicted phases of these elements, in the same method. Most of those were relaxed by a learned potential and then loosely by DFT, which in a few left the potential's cell as it was.", "In our tests the cohesive energies of 22 transition metals missed by 0.4 eV per atom on average, and a compound carries its elements' errors in proportion.", "The states at the Fermi level are averaged over about 0.1 eV.", "A label such as Sc1 counts that element's sites, in the structure's order.", "The formation energy is relative to hcp Sc (ferromagnetic in r²SCAN, unlike the real metal; the moments lower that metal by about 40 meV per Sc atom), ferromagnetic fcc Ni and α-Ga.", "Our list of phases has no other structure of this formula, so none was compared."], "structure": {"cell": {"a": 3.167, "c": 16.152}, "sites": [["Sc", "1a", 0, 0, 0], ["Sc", "2g", 0, 0, 0.1945], ["Sc", "2g", 0, 0, 0.3875], ["Ni", "2h", 0.5, 0.5, 0.0972], ["Ni", "2h", 0.5, 0.5, 0.2935], ["Ga", "1d", 0.5, 0.5, 0.5]], "relaxed_in": "r²SCAN", "before_relaxation": {"source": "a calculated one from the Alexandria database", "space_group": "P4/mmm", "cell": {"a": 3.197, "c": 16.19}, "sites": [["Sc", "1a", 0, 0, 0], ["Sc", "2g", 0, 0, 0.195], ["Sc", "2g", 0, 0, 0.3876], ["Ni", "2h", 0.5, 0.5, 0.0977], ["Ni", "2h", 0.5, 0.5, 0.2949], ["Ga", "1d", 0.5, 0.5, 0.5]]}}, "values": {"formation_energy_eV_per_atom": -0.505, "energy_above_hull_meV_per_atom": 15, "cohesive_energy_eV_per_atom": 4.66, "band_gap_eV": 0.0, "states_at_fermi_level_per_eV_per_atom": 0.63, "unenhanced_sommerfeld_coefficient_mJ_per_K2_per_mol_of_atoms": 1.49, "density_g_per_cm3": 5.43, "volume_Å3_per_atom": 16.2, "magnetic_order": "none", "dimensions_of_bonding": 3, "is_polar": false, "nearest_neighbours_Å": {"Sc–Ni": 2.71, "Sc–Ga": 2.88}, "neighbours": {"Sc1": "8 Ni at 2.73 Å and 6 Sc (2 at 3.14 and 4 at 3.17 Å)", "Sc2": "8 Ni (4 at 2.74 and 4 at 2.75 Å) and 6 Sc (1 at 3.12, 1 at 3.14 and 4 at 3.17 Å)", "Sc3": "4 Ni at 2.71 Å, 4 Ga at 2.88 Å and 6 Sc (1 at 3.12, 4 at 3.17 and 1 at 3.63 Å)", "Ni1": "8 Sc (4 at 2.73 and 4 at 2.74 Å) and 6 Ni (1 at 3.14 and 5 at 3.17 Å)", "Ni2": "8 Sc (4 at 2.71 and 4 at 2.75 Å) and 5 Ni at 3.17 Å", "Ga": "8 Sc at 2.88 Å and 4 Ga at 3.17 Å"}, "shortest_distances_of_other_pairs_Å": {"Ni–Ga": 3.34}, "lowest_mixture_of_other_formulas": [{"formula": "ScNi", "space_group": "Pm-3m", "share_of_atoms": 0.667, "formation_energy_eV_per_atom": -0.466, "structure_is_from": "the Materials Project"}, {"formula": "Sc3Ga2", "space_group": "I4/mcm", "share_of_atoms": 0.167, "formation_energy_eV_per_atom": -0.643, "structure_is_from": "the Materials Project"}, {"formula": "Sc2Ni2Ga", "space_group": "Immm", "share_of_atoms": 0.167, "formation_energy_eV_per_atom": -0.615, "structure_is_by_analogy": true}], "energy_above_that_mixture_meV_per_atom": 15}, "notes_on_the_results": {"notes": ["The relaxed crystal is itself among the listed phases, one from Alexandria.", "No lower state came from starting with parallel or opposed spins."]}, "run_times": {"relaxation_and_ground_state": ["The learned potential PET-OMat, first guess at the structure, which DFT may not use (10 atoms): 8 s on 4 vCPUs (AMD EPYC).", "r²SCAN single point, 9 runs (10 atoms): from 11 s (256 k-points, light settings) to 29 s (256 k-points, spin-polarised, light settings) on 4 vCPUs (AMD EPYC), summing to 2.9 min.", "r²SCAN single point, 2 runs (20 atoms, 128 k-points, spin-polarised, light settings): 13 to 16 s each on 16 vCPUs (AMD EPYC).", "r²SCAN relaxation, 2 runs (10 atoms): 9 s (288 k-points, 5 steps) and 13 s (512 k-points, 4 steps) on 16 vCPUs (AMD EPYC).", "r²SCAN single point with band energies (10 atoms, 324 k-points, bands at 162 k-points): 7 s on 16 vCPUs (AMD EPYC).", "Together these used 28 vCPU-minutes."]}}